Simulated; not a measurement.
{"formula": "PbMgSn2Br8", "space_group": "P2/m", "property": "Bader charges", "method": {"name": "r²SCAN+rVV10, with Bader's analysis of the density", "program": "our DFT code", "known_error": "In our tests on over 100 crystals, our DFT code's and VASP's mean charges of an element differed by 0.01 e in the median, and by about 0.3 e at most, in perchlorates, where our DFT code's match a calculation with all the electrons."}, "notes": ["Sites are numbered by element in the order of the structure's list, and are given only where an element's atoms differ by 0.05 e or more.", "A Bader charge is not an oxidation state: in a salt it's usually smaller, and in an alloy it also counts how the atoms share the space.", "Our own script averages the atoms' charges, and gives any maximum of the density on a bond between two like atoms of a non-metal or metalloid to those atoms.", "The values leave out spin–orbit coupling.", "The remaining notes are on the crystal's structure and ground state.", "Without spin–orbit coupling, the gap in r²SCAN+rVV10 of a halide of Tl or Pb is typically about 10% too narrow.", "With spin–orbit coupling a gap in r²SCAN+rVV10 is usually too narrow, so it needn't be nearer the real one than the gap without."], "values": {"mean_charges_e": {"Pb": 1.22, "Mg": 1.72, "Sn": 1.22, "Br": -0.67}, "charges_of_unlike_sites_e": {"Br1": -0.61, "Br2": -0.69, "Br3": -0.7}, "mean_basin_volumes_Å3": {"Pb": 25.5, "Mg": 6.1, "Sn": 23.5, "Br": 38.6}}, "structure": {"cell": {"a": 6.567, "b": 8.587, "c": 6.935, "beta": 90.47}, "sites": [["Pb", "1a", 0, 0, 0], ["Mg", "1b", 0, 0.5, 0], ["Sn", "2l", 0.5, 0.2627, 0.5], ["Br", "2m", 0.2533, 0, 0.6421], ["Br", "2n", 0.2255, 0.5, 0.673], ["Br", "4o", 0.2415, 0.2759, 0.1446]], "relaxed_in": "r²SCAN+rVV10", "starting_structure": "a calculated one from the Alexandria database"}, "ground_state": {"method": "r²SCAN+rVV10", "program": "our DFT code", "energy_above_hull_meV_per_atom": 64, "magnetic_order": "none"}, "run_times": {"this_property": ["Our DFT code, r²SCAN+rVV10 single point with Bader charges (12 atoms, 96 k-points): 15 s on 16 vCPUs (Intel Xeon)."]}}